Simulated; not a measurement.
{"step": "Ru(CO)4* → Ru(CO)3* + CO*", "covered_by": "Cl*, 5 in the cell, or 5.1 a nm²", "face": "CsCl-type RuSi(110)", "about": "Part of a network of reactions for the thermal atomic layer deposition of RuSi on itself. The slab was cut from the crystal at rev-vdW-DF2's lattice (a = 2.931 Å), and is 6.3 Å thick, with its lowest 50% of atoms held and Ru and Si outermost. In rev-vdW-DF2 it had the lowest surface energy of 8 endings of 5 low-index faces that aren't polar, each in its smallest cell, at chemical potentials midway between those of the film's equilibria with its two neighbouring solids. In rev-vdW-DF2's tests of this slab with Cl, CO and an adatom, a finer k-mesh than the energies' moved an energy of adsorption by up to 0.03 eV (1.5%), a wider cell (where the site was the same) by 0.02 eV (1.1%), and more held layers by 0.04 eV (2.2%), where the percentages are of those energies' mean size. The film is taken to be this form of the crystal, though it may grow in another, or be amorphous.", "method": "Plane-wave PAW DFT in our DFT code. rev-vdW-DF2 made the structures and vibrations, from starts that learned potentials proposed, and r²SCAN+rVV10, optB88-vdW and RPBE are single points on those structures. optB88-vdW is close kin to rev-vdW-DF2, so their agreement shows little. RPBE has no dispersion, so it binds large fragments too weakly, to the slab and to each other. A star marks what is adsorbed. Energies are electronic, with no zero-point energy unless they say so. PET-MAD ran with D3 dispersion. The slab is Ru32Si32, with its lowest 32 atoms held, in a cell of 0.97 nm² by 25 Å, with a dipole correction. Its k-mesh is 2×2 shifted for structures and 3×3 for energies, which are extrapolated from a Gaussian smearing of 0.2 eV. Each energy had a search for lower electronic states. rev-vdW-DF2's also tested for a magnet, and the other methods have spin only where it found one. In a bond or a structure the slab's atoms are marked (s) and the layer's (l), and z is from the slab's highest atom under the layer alone. Atoms count as bonded within 1.22 times the sum of their covalent radii plus 0.1 Å, and hollows of different stacking aren't told apart. Wavenumbers are with the slab held still, so by the reduced mass the stretch of a bond to one of its atoms is too low, by up to about half where that atom is much the lighter. The layer is held still too, so the stretch of a heavy atom's bond to one of its light atoms can be several times too low. The layer's copies are spectators, and whatever the equation names is added to them. Every structure has that same count, which stay whole on the slab but are arranged anew, and its energy is taken against the layer alone, as its own search arranged it, which needn't be the lowest way. What is added can squeeze the spectators into the rest of a small cell, which can cost more than on a wide face at this coverage. Only a metal atom that is added, bare or in a complex, may bond to spectators, and not if one of its ligands is their like. Any other bond to one counts as another species, and so as another step. Whether such a layer would form, or last at a process's temperature, isn't tested here. Each reactant and product is at its lowest found, in a cell of its own with the whole layer. But Ru(CO)4* was sought by landing the free molecule, so a lower form may lie behind a barrier. A path may pass through such a form, and the values still count from the given one.", "the_layer_alone_in_rev-vdW-DF2": {"copies_by_their_bonds": {"Cl to 2 Ru and 1 Si": 3, "Cl to 1 Ru and 1 Si": 2}}, "search": "The learned potential PET-MAD began 18 scans and 40 guesses with the bonds half made, tried tops in 64 further arrangements of the spectators, and refined the lowest. DFT tried 1 of its lowest paths, and a lower one may exist. Moves between sites, of the spectators too, are taken to be faster than the step.", "known_errors": ["Against 15 barriers of small molecules on Ru, Rh, Ir and NiAl, derived from measurements (three are those of functionals that match molecular beams, one of them RPBE), the mean absolute error was 0.41 eV (46% of the mean size) in rev-vdW-DF2, 0.50 (55%) in r²SCAN+rVV10, 0.35 (39%) in optB88-vdW and 0.16 (18%) in RPBE. On average rev-vdW-DF2 put the 7 from the gas 0.56 eV (77%) too low, the 5 splittings on the surface 0.29 eV (31%) too low and the 3 recombinations 0.28 eV (22%) too high. In rev-vdW-DF2, 29 differences between them of over 0.2 eV (0.87 on average) were 58% off, and 86% had the right sign. So rev-vdW-DF2 missed our pass mark (0.2 eV and 25%, with differences under 50% off and 85% right in sign). RPBE met it. Trends between faces are barely tested. No measured case had a halogen, a precursor or a large ligand, or was on Mo or a silicide.", "In all 26 whole reactions that were checked against tabulated enthalpies (of metal halides, carbonyls and RuO₄), all four methods put the way from the gaseous precursor to the film too far uphill, by a mean 1.6 to 1.9 eV a molecule (47% to 57% of the mean size). Their spread doesn't show this error, and how it's shared among the steps is unknown.", "That check is of clean faces. Among spectators only two values were checked, water's binding among O on Ru and CO's barrier to burning among O on Rh (with 0.44 of a layer, against the measured 0.5), and the mean absolute error was 0.18 eV (20% of the mean size) in rev-vdW-DF2, 0.33 (37%) in r²SCAN+rVV10, 0.18 (21%) in optB88-vdW and 0.27 (30%) in RPBE. These are too few for a pass.", "A lower arrangement may exist. A fragment that is no step's reactant has seldom had such a start.", "Of 161 random states and tops on covered faces, a search twice as long from another seed found one lower by over 0.1 eV for 29 (18%), by 1.12 eV at most, and only a higher one for 25. It found one for 1 of the 2 that had none.", "In 14 random cases with no spin in the narrower cells, VASP's r²SCAN+rVV10 gave the saddles' heights over their two ends within 0.008 eV of this program's on average (1.0% of their mean size), and 0.04 eV at worst."], "outcome": "The top is a saddle that was converged on DFT's forces, with a negative curvature along its mode. DFT relaxations from its two sides gave the structures before and after it. Those could stop at 0.05 eV/Å, so either may be a shelf and no true minimum.", "top_above_the_reactants_eV": {"covered": {"rev-vdW-DF2": 0.73, "r²SCAN+rVV10": 0.79, "optB88-vdW": 0.75, "RPBE": 0.84, "range": "0.11 eV, 14% of their mean size (0.06 eV without RPBE)"}, "clean": {"rev-vdW-DF2": 0.32, "r²SCAN+rVV10": 0.38, "optB88-vdW": 0.3, "RPBE": 0.29}}, "top_above_the_free_molecule_eV": {"covered": {"rev-vdW-DF2": -2.37, "r²SCAN+rVV10": -2.59, "optB88-vdW": -2.45, "RPBE": -0.35, "range": "2.24 eV, 115% of their mean size (0.22 eV without RPBE)", "signs": "agree"}, "clean": {"rev-vdW-DF2": -3.02, "r²SCAN+rVV10": -3.31, "optB88-vdW": -2.94, "RPBE": -1.55}}, "rise_of_the_top_from_the_clean_face_eV": {"rev-vdW-DF2": 0.65, "r²SCAN+rVV10": 0.72, "optB88-vdW": 0.49, "RPBE": 1.2, "range": "0.71 eV, 93% of their mean size (0.23 eV without RPBE)", "signs": "agree"}, "entrance": "PET-MAD pressed the molecule through the layer onto the slab and lifted it off in several ways, and DFT relaxed only the highest point of the lowest one or two, with the height of its centre held and springs that keep its bonds from stretching far, which can raise it. A point whose layer then moved by over 0.8 Å is passed over, so the easiest way in may be lower. It lay 4.0 Å from the slab, and at -0.39 eV against the free molecule in rev-vdW-DF2. So no clear barrier over the gas was seen, but the potential may hide one further in.", "rates": {"about": "By transition-state theory, at kT/h over the highest in free energy of the top and the two sides, with no tunnelling, diffusion or count of equivalent paths. Where two fragments meet, a constant is per site, and is to be multiplied by both coverages. The adsorbate's atoms vibrate harmonically on a rigid slab, with imaginary modes and those under 50 cm⁻¹ raised to that, which understates the entropy of what is loosely bound. They leave out the layer's own vibrations and the entropy of its arrangements. The products apart have no energy here, so no rise to them is counted.", "°C": [200, 300, 400], "forward": {"rev-vdW-DF2_zero_point_change_to_the_top_eV": -0.01, "rev-vdW-DF2_prefactor_over_the_top_at_300_°C_per_s": "1.3e+12", "log10_rate_constant_per_s": {"rev-vdW-DF2": [4.4, 5.7, 6.7], "r²SCAN+rVV10": [3.8, 5.2, 6.3], "optB88-vdW": [4.1, 5.5, 6.5], "RPBE": [3.2, 4.8, 5.9], "range": [1.2, 0.9, 0.8], "range_without_RPBE": [0.6, 0.5, 0.4]}}, "from_the_gas": {"about": "Of an ideal gas that is trapped at every collision, and then either leaves or takes this step, on 15 sites a nm². It assumes a free way to where the path begins, which may be a ready hole in the layer, so the real chance may be orders of magnitude lower.", "collisions_per_site_and_s_at_10_Pa": [5500.0, 5000.0, 4600.0], "log10_chance_per_collision_if_the_way_in_is_free": {"rev-vdW-DF2": [0.0, 0.0, 0.0], "r²SCAN+rVV10": [0.0, 0.0, 0.0], "optB88-vdW": [0.0, 0.0, 0.0], "RPBE": [-3.6, -4.1, -4.4], "range": [3.6, 4.1, 4.4], "range_without_RPBE": [0.0, 0.0, 0.0]}}}, "in_rev-vdW-DF2": {"apart": {"Ru(CO)4*": "Ru to 2 Ru and 2 Si; C to 1 Ru (×2)"}, "along_the_path": {"before": {"eV_against_the_top_on_the_structures_mesh": -0.01, "parting_Ru1–C6_Å": 2.29, "bonded": "Ru to 2 Ru and 1 Si; C to 1 Ru (×2)"}, "top": {"eV_against_the_top_on_the_structures_mesh": 0.0, "parting_Ru1–C6_Å": 2.38, "bonded": "Ru to 2 Ru and 1 Si; C to 1 Ru (×2)"}, "after": {"eV_against_the_top_on_the_structures_mesh": -0.48, "parting_Ru1–C6_Å": 3.82, "bonded": "Ru to 2 Ru and 2 Si; C to 1 Ru (×2)"}}, "at_the_top": {"bonds_to_the_slab_Å": {"Ru1–Si(s)": [2.34], "Ru1–Ru(s)": [2.79, 2.94], "C6–Ru(s)": [1.95], "C8–Ru(s)": [2.04]}, "own_bonds_Å": {"Ru1–C2": 1.94, "C2–O3": 1.15, "Ru1–C4": 1.89, "C4–O5": 1.15, "Ru1–C6": 2.38, "C6–O7": 1.17, "Ru1–C8": 2.07, "C8–O9": 1.18}, "bader_charge_e": -0.48, "bader_charges_e": {"Ru1": 0.34, "C2": 0.97, "O3": -1.08, "C4": 0.96, "O5": -1.08, "C6": 0.81, "O7": -1.08, "C8": 0.76, "O9": -1.07}, "work_function_eV": {"the_layer_alone": 5.46, "with_it": 5.75}, "wavenumbers_cm-1": "21 57 60 85 101 104 121 136 159 180 247 290 331 360 383 390 411 429 443 465 484 497 558 1816 1889 1988 2034", "to_the_nearest_spectators_Å": ["O9–Cl(l) 2.88", "C2–Cl(l) 2.96", "O5–Cl(l) 3.11"], "structure_Å": "Ru1 0.00 0.00 2.03; C2 1.32 0.29 3.42; O3 2.00 0.26 4.35; C4 -0.25 -1.61 2.98; O5 -0.43 -2.51 3.68; C6 -0.35 2.36 2.00; O7 -0.59 2.86 3.03; C8 -2.07 0.08 2.01; O9 -2.78 0.19 2.94; Si(s) 0.87 -0.22 -0.14; Ru(s) -0.07 2.20 0.08; Ru(s) -1.90 -0.08 -0.01; Cl(l) -5.47 0.03 1.92; Cl(l) 2.78 2.71 2.55; Cl(l) -1.38 -4.93 1.98"}}, "notes": ["The clean face's top is no saddle."], "doubts": ["Some of these results are doubtful; see the notes after them."], "notes_on_the_results": {"doubts": ["On PET-MAD 27 of 112 starts of Ru(CO)4* on the clean face broke up, so it may split as it lands. Its state is only the lowest that stayed whole.", "On a rigid slab the saddle has no imaginary mode, so its lowest one is left out of the rates."]}, "run_times": ["a search for a fragment's layers with the learned potential PET-MAD (80 atoms): 1,948 s on 16 vCPUs (AMD EPYC).", "anneals by molecular dynamics, and relaxations with a learned potential, and not DFT (69 atoms): 98 s on one shared H100.", "relaxations with a learned potential, and not DFT (69 atoms): 1 s on one shared H100.", "rev-vdW-DF2 relaxation of a slab in our DFT code, 5 runs (69 atoms): 47 to 88 s each on 16 vCPUs (AMD EPYC, Intel Xeon).", "rev-vdW-DF2 single point on a slab in our DFT code, with a search for lower electronic states, 4 runs (69 to 78 atoms): 21 to 245 s each on 16 vCPUs (AMD EPYC, Intel Xeon).", "a search for a fragment's poses with the learned potential PET-MAD (73 atoms): 1,102 s on 16 vCPUs (AMD EPYC).", "a search for a step's saddles with the learned potential PET-MAD, 2 runs (73 to 78 atoms): 1,013 to 1,260 s each on 16 vCPUs (AMD EPYC).", "a search for a fragment's poses among spectators with the learned potential PET-MAD (78 atoms): 842 s on 16 vCPUs (Intel Xeon).", "rev-vdW-DF2 search for a saddle and its ends in our DFT code, with the learned potential PET-MAD choosing the steps (78 atoms): 1,444 s on 16 vCPUs (AMD EPYC).", "r²SCAN+rVV10 single point on a slab in our DFT code, with a search for lower electronic states, 2 runs (69 to 78 atoms): 119 to 175 s each on 16 vCPUs (AMD EPYC, Intel Xeon).", "optB88-vdW single point on a slab in our DFT code, with a search for lower electronic states, 2 runs (69 to 78 atoms): 27 to 66 s each on 16 vCPUs (AMD EPYC, Intel Xeon).", "RPBE single point on a slab in our DFT code, with a search for lower electronic states, 2 runs (69 to 78 atoms): 25 to 30 s each on 16 vCPUs (AMD EPYC).", "rev-vdW-DF2 force constants of an adsorbate by finite differences in our DFT code, 2 runs (78 atoms): 342 to 506 s each on 16 vCPUs (AMD EPYC, Intel Xeon)."]}